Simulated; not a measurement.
{"formula": "Al2GeO5", "space_group": "P-1", "property": "point defect", "of": {"defect": "interstitial O"}, "method": {"name": "HSE06 supercell at one k-point, with the atoms held where r²SCAN left them after a search in PBEsol, and corrected for its size", "program": "VASP 6.6.1, with our DFT code for the band gap and the permittivities, and pydefect 0.10.1 for the correction"}, "notes": ["Charges from +4 to −2 were calculated, in a supercell of 96 atoms whose images lie 9.8 Å apart. There, at one mean-value k-point, away from Γ, VASP relaxed 23 defect structures with PBEsol, and then, with r²SCAN, the best at each charge that the defect held. A relaxation stops, often at its first step in the second functional, once it is predicted to gain under 4 meV more in the first or 8 meV in the second, and that gain is counted. One that runs out of steps may have up to 50 meV left. The size correction (after Kumagai and Oba) uses a static permittivity of 8.0 to 9.1 by axis.", "Each charge's spin was chosen at a k-point that splits degenerate levels, and in PBEsol unless another came close there, so a higher one may be the true one. Only its likeliest places were calculated, so a lower one may have been missed. Only the nearest neighbours are listed, so longer bonds may be left out.", "The remaining notes are on the crystal's structure and ground state.", "The gap in r²SCAN is typically 20 to 30% too narrow, by our tests."], "caution": "Some of these results are doubtful; see the notes after them.", "values": {"host_band_gap_eV": 6.04, "stable_charges": [2, 1, 0, -2], "transition_levels": [{"charges": "+2/+1", "above_valence_band_eV": 0.36, "below_conduction_band_eV": 5.68}, {"charges": "+1/0", "above_valence_band_eV": 1.3, "below_conduction_band_eV": 4.73}, {"charges": "0/-2", "above_valence_band_eV": 3.71, "below_conduction_band_eV": 2.32}]}, "structure": {"cell": {"a": 5.641, "b": 7.262, "c": 8.03, "alpha": 73.91, "beta": 89.86, "gamma": 78.86}, "sites": [["Al", "2i", 0.0446, 0.3177, 0.2971], ["Al", "2i", 0.1409, 0.9025, 0.3898], ["Al", "2i", 0.3392, 0.1078, 0.0885], ["Al", "2i", 0.4484, 0.7083, 0.6974], ["Ge", "2i", 0.2059, 0.7015, 0.066], ["Ge", "2i", 0.309, 0.2944, 0.6679], ["O", "2i", 0.048, 0.2918, 0.0597], ["O", "2i", 0.0583, 0.2833, 0.5475], ["O", "2i", 0.1367, 0.8826, 0.631], ["O", "2i", 0.1639, 0.8989, 0.159], ["O", "2i", 0.2519, 0.5117, 0.7326], ["O", "2i", 0.258, 0.4882, 0.2438], ["O", "2i", 0.3215, 0.1185, 0.3183], ["O", "2i", 0.3732, 0.1029, 0.8625], ["O", "2i", 0.4425, 0.7256, 0.4607], ["O", "2i", 0.4465, 0.7171, 0.9284]], "relaxed_in": "r²SCAN", "starting_structure": "a guess, made by putting other elements into another crystal's structure, and relaxing or resizing it with learned potentials"}, "ground_state": {"method": "r²SCAN", "program": "our DFT code", "energy_above_hull_meV_per_atom": 0, "magnetic_order": "none"}, "notes_on_the_results": {"notes": ["VASP then ran HSE06 on five of the defect's structures and on the perfect cell, with the atoms held. Those are the states that were stable in r²SCAN or might become so, and the hybrid hasn't tested any other charge. The valence-band top is the perfect cell's highest level, moved by r²SCAN's step from its k-point to the true top, and the gap of 6.0 eV is HSE06's by our DFT code.", "As the Fermi level rises through the gap, the defect's charge goes from +2 to +1, then 0, then −2. (+2/+1) lies 0.36 eV above the valence-band top and 5.68 eV below the conduction-band bottom. (+1/0) lies 1.30 eV above the valence-band top and 4.73 eV below the conduction-band bottom. (0/−2) lies 3.71 eV above the valence-band top and 2.32 eV below the conduction-band bottom. It takes more than one electron at once (negative U), and there the charge −1 lies 0.63 eV higher.", "Counting from the valence-band top, the study from r²SCAN's energies, in the same gap, has (+2/+1) at 0.47 eV; (+1/0) at 1.51 eV; (0/−2) at 3.71 eV.", "At a charge of −2, it has 2 Ge at 1.81 Å, 1 Al at 1.98 Å and 2 O at 2.14 to 2.20 Å. At a charge of 0, it has 1 O at 1.44 Å. At a charge of +1, with one unpaired electron and 60% of the atoms' spin on one O, it has 1 O at 1.36 Å. At a charge of +2, with two unpaired electrons and 77% of the atoms' spin on two O, it has 1 O at 1.26 Å, and one Ge atom has moved 1.5 Å away from it.", "At a charge of +2, HSE06 leaves a force of 1.7 eV/Å, net of any in the perfect cell, on an atom, so that state might gain up to some tenths of an eV by relaxing.", "Not every starting structure settled in the search for a distortion that traps a hole at a charge of −2, so a lower state at a charge of −1 may have been missed.", "In the study in r²SCAN, the last hole at a charge of +2 is bound hardly more deeply, if at all, than one that traps itself in the perfect crystal, which gains 0.68 eV with its self-interaction avoided. So it may belong or pass to the host, and that charge may not be stable. HSE06 often makes so wide a gap too narrow, by a few tenths of an eV or, in the widest, by over 2 eV, so levels may lie further from one edge or both than is given, and one just inside the true gap may be missed."], "on_the_method": {"known_error": "This sort of defect wasn't checked systematically, but donors' levels deeper than 0.1 eV were 0.3 eV from measured ones on average, and anion vacancies' 0.5 eV."}}, "run_times": {"this_property": ["Our DFT code, r²SCAN single point (32 atoms, 36 k-points): 13 s on 16 vCPUs (Intel Xeon).", "Our DFT code, HSE06 single point with band energies (32 atoms, 18 k-points, bands at 1 k-point): 76 s on 16 vCPUs (Intel Xeon).", "Our DFT code, r²SCAN single point with band energies (32 atoms, 60 k-points, bands at 4 k-points): 10 s on 16 vCPUs (Intel Xeon).", "Our DFT code, r²SCAN DFPT Γ-point phonons, permittivity and Born charges with their ground state (32 atoms, 36 k-points, further k-points of its own for the field's response): 1.8 min on 16 vCPUs (AMD EPYC).", "pydefect, finite-size charge corrections, 35 runs: 2 to 9 s each on 4 vCPUs, summing to 91 s.", "Its runs, timed or not, include those on the perfect crystal, and the semilocal search for the defect's structures."]}}